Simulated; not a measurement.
{"formula": "MnPtZn2", "space_group": "I4/mmm", "property": "Bader charges", "method": {"name": "r²SCAN, with Bader's analysis of the density", "program": "our DFT code", "known_error": "In our tests on over 100 crystals, our DFT code's and VASP's mean charges of an element differed by 0.01 e in the median, and by about 0.3 e at most, in perchlorates, where our DFT code's match a calculation with all the electrons."}, "notes": ["A Bader charge is not an oxidation state: in a salt it's usually smaller, and in an alloy it also counts how the atoms share the space.", "Our own script averages the atoms' charges, and gives any maximum of the density on a bond between two like atoms of a non-metal or metalloid to those atoms.", "Electrons between the atoms, as in an electride, count as an atom's unless the density has a maximum there.", "The values leave out spin–orbit coupling.", "The remaining notes are on the crystal's structure and ground state.", "r²SCAN can give a metal moments that are too large, or that the real one lacks, and can choose the wrong order."], "caution": "The crystal's structure or ground state is in some doubt; see the notes after the results.", "values": {"mean_charges_e": {"Mn": 0.8, "Pt": -1.3, "Zn": 0.25}, "mean_basin_volumes_Å3": {"Mn": 11.2, "Pt": 21.0, "Zn": 12.3}}, "structure": {"cell": {"a": 3.856, "c": 7.634}, "sites": [["Mn", "2a", 0, 0, 0], ["Pt", "2b", 0, 0, 0.5], ["Zn", "4d", 0, 0.5, 0.25]], "relaxed_in": "r²SCAN", "starting_structure": "a calculated one from the Open Quantum Materials Database"}, "ground_state": {"method": "r²SCAN", "program": "our DFT code", "energy_above_hull_meV_per_atom": 0, "magnetic_order": "antiferromagnetic"}, "notes_on_the_results": {"notes": ["The remaining notes are on the crystal's structure and ground state.", "In its magnetic order, a distortion strains the crystal by up to 1.8%, which is averaged out in the structure that is given."]}, "run_times": {"this_property": ["Our DFT code, r²SCAN single point with Bader charges (8 atoms, 882 k-points, spin-polarised): 30 s on 16 vCPUs (AMD EPYC)."]}}